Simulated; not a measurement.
{"material": "amorphous SiO₂/largely crystalline HfO₂ with an oxide layer of 50% Tc and 50% Y, at 3.6×10¹⁴ cations/cm²", "family": "thinner and thicker dipole layers between amorphous silica and largely crystalline hafnia", "design": {"dopant": "Tc", "codopant": "Y", "share": 50, "cations": 4}, "added_cations_1e14_per_cm2": {"Tc": 1.81, "Y": 1.81}, "method": "Learned potentials made this structure. NEP89 quenched the two films, and PET-MAD relaxed them, and then, with every mass set to 25 u, melted the middle of the stack at 5000 K, held it at 3200 K for 4.5 ps, cooled it to 1400 K in 9 ps and then to 100 K, and relaxed it. r²SCAN at 500 eV (PAW, Γ point, dipole correction) then relaxed it for up to 12 steps, towards 0.12 eV/Å. Atoms tagged 0 stayed where the potentials put them, and those tagged 2 moved as one body. The undoped stacks' and crystalline oxides' values were calculated beforehand in the DFT code, with the same PAW files. A threshold shift is the vacuum step of a blank, which is the same stack with a layer of HfO₂, less this stack's. In trials with Tc alone, at eight cations a cell, no chain of bonds joined the silica to the hafnia in 8 of 11 cells. The shift of such a cell is that of two separate faces with the oxide between them, and not of a bonded gate stack. The blank's layer has as many cations as this one. What HSE06 adds to the blank is taken from a blank with eight. No cell was tested for whether bonds still join the silica to the hafnia.", "check_against_measurements": "At this dose the method failed its check. With La, Al and Y, mean shifts from the blank were 0.165 V off, where predicting no shift gives 0.166, though the three came out in the measured order. From the stack with no layer, which wasn't the check's zero, they were 0.05 V off. The measured values were interpolated or scaled from other doses, and the other elements and quantities are unchecked at this one. No measured shift was compared for Tc. Measured with Y alone, in other stacks: −0.14 V for 0.1 nm of its oxide, and −0.22 V for 0.7 nm (Zheng et al., IEEE Transactions on Electron Devices, 2022).", "limits": "There is no silicon channel, gate metal or fixed charge, and the layer was put at the interface by hand. The potentials have no explicit long-range electrostatics. PET-MAD's energies favour large dipoles more than r²SCAN's do, so it probably exaggerates differences between layers. The slab's free faces can set its gap. The melt's height is fixed by an assumed volume for each oxide, which the added thickness mostly repeats.", "note": "This is one small glass. Its step scatters from glass to glass by 0.6 to 1.2 V, depending on the layer, so only the mean of many is a prediction. A state's shares are as the DFT code divides it among the atoms, and another division would give other shares.", "zero_of_the_shifts": "The blank only adds HfO₂ to HfO₂, which should shift nothing, yet its vacuum step lies 0.21 ± 0.05 V from that of the stack with no layer, for an unknown cause. So the zero of these shifts is unsure by about that much, and those from the blank were mostly more negative than the measured ones.", "threshold_shift_of_all_cells_V": {"mean": -0.266, "standard_error": 0.083, "cells": 114, "mean_from_the_stack_with_no_layer": -0.044}, "r2SCAN": {"vacuum_step_hafnia_less_silica_eV": -2.426, "slab_gap_eV": 1.648, "highest_filled_state_shares": {"Si": 0.04, "O": 0.96, "Hf": 0.0, "Tc": 0.0, "Y": 0.01}, "lowest_empty_state_shares": {"Si": 0.01, "O": 0.47, "Hf": 0.0, "Tc": 0.5, "Y": 0.01}, "threshold_shift_V": 0.487, "largest_force_left_eV_per_angstrom": 0.103, "dopants": {"Tc": {"effective_coordination_number": 4.13, "oxygen_bond_angstrom": 1.746, "share_of_its_oxygens_on_Si": 0.33, "share_of_its_oxygens_on_Hf": 0.11}, "Y": {"effective_coordination_number": 5.32, "oxygen_bond_angstrom": 2.293, "share_of_its_oxygens_on_Si": 0.67, "share_of_its_oxygens_on_Hf": 0.44}}, "Si_O_Si_bridges": 44, "oxygens_on_one_Si": 9, "O_O_bonds": 0}, "structure_from_the_learned_potentials": {"cell_angstrom": [10.5, 10.5, 28.0], "elements": "Si O O Si O O O O O O O O O O Si O O O O Si O Si O Si O O O Si O O Si O Si Si O O O O O Si O O Si Si Si Si Si O O O O O O Si Si O O O Si Si Si Si O O O O O O Si Si O O O O O Hf O O Hf Hf O O O Hf Hf O Hf O Hf O O Hf O O O O O O O O O O Hf Hf O Hf O Hf Hf Hf O O Hf O O O O O O O O Hf O O O O O O Hf O O Hf O Hf Hf O Hf O Hf Hf Hf O O O O Tc O O Tc O O O O O O Y Y O", "tags": "01100000110010110111111101010010011001101110101111100110110000110000011012222112121222122211122222122121112111112111221112112121122211112221212211111111111111", "positions_angstrom": [[5.218, 5.362, 7.829], [2.709, 6.481, 9.775], [8.711, 3.714, 9.316], [4.324, 3.213, 5.94], [1.137, 1.319, 5.756], [6.629, 0.207, 5.958], [0.399, 10.289, 7.91], [4.559, 6.758, 7.27], [2.634, 0.796, 8.436], [3.325, 1.856, 12.788], [2.836, 3.386, 5.298], [2.194, 7.564, 6.486], [1.038, 8.386, 9.683], [7.838, 1.337, 8.076], [1.527, 1.892, 8.917], [0.366, 5.556, 9.644], [4.456, 1.588, 6.069], [8.97, 8.911, 9.546], [5.172, 5.559, 9.442], [8.006, 0.413, 11.861], [10.04, 7.264, 11.29], [3.801, 10.327, 8.984], [3.766, 0.089, 10.617], [6.562, 1.627, 14.266], [0.028, 6.51, 5.338], [9.228, 9.949, 12.238], [10.154, 7.907, 7.491], [1.149, 6.863, 10.364], [5.563, 3.87, 5.064], [4.366, 4.037, 7.363], [2.689, 0.896, 11.597], [4.326, 9.26, 6.117], [7.028, 4.199, 5.766], [9.402, 5.164, 8.986], [1.773, 7.108, 11.943], [3.38, 8.829, 8.482], [7.637, 2.713, 5.974], [8.366, 6.304, 9.495], [7.015, 2.186, 15.708], [1.472, 2.885, 6.034], [3.51, 4.337, 13.921], [7.432, 7.667, 11.494], [6.095, 8.564, 11.693], [0.607, 7.782, 6.168], [4.034, 2.816, 13.898], [0.201, 0.11, 6.289], [8.668, 7.558, 10.474], [7.434, 7.07, 18.776], [7.721, 1.311, 13.206], [5.609, 2.78, 13.621], [5.616, 0.292, 14.442], [1.792, 2.91, 7.626], [9.182, 0.542, 5.977], [4.2, 6.487, 10.39], [8.797, 2.078, 9.241], [9.522, 5.233, 7.387], [6.618, 10.091, 11.461], [1.899, 1.91, 10.558], [10.381, 8.952, 8.723], [7.81, 1.194, 6.474], [5.103, 0.162, 6.51], [3.623, 8.076, 7.056], [10.399, 1.882, 9.016], [8.329, 1.437, 10.64], [5.194, 0.178, 8.118], [0.514, 9.245, 5.453], [6.644, 5.122, 7.061], [0.252, 3.848, 5.561], [9.777, 5.136, 5.8], [5.58, 9.163, 14.647], [3.649, 2.251, 15.396], [8.309, 4.967, 5.078], [9.064, 4.591, 17.34], [5.548, 8.403, 21.111], [5.55, 5.684, 20.927], [2.052, 6.938, 22.509], [2.051, 5.685, 20.927], [2.239, 9.953, 17.182], [9.078, 5.962, 18.856], [5.546, 1.683, 22.5], [7.13, 1.814, 18.662], [3.796, 0.39, 22.865], [3.758, 9.792, 19.273], [7.297, 9.521, 21.397], [0.299, 4.276, 21.414], [2.046, 3.158, 21.118], [3.868, 8.448, 17.57], [7.295, 2.83, 22.934], [9.045, 1.683, 22.503], [9.048, 3.161, 21.122], [1.236, 4.67, 12.656], [3.581, 3.318, 17.282], [1.826, 2.055, 17.217], [7.297, 8.085, 22.931], [2.042, 0.434, 20.914], [9.052, 5.689, 20.933], [9.045, 0.436, 20.914], [2.05, 8.405, 21.111], [2.128, 7.4, 17.209], [0.296, 2.83, 22.936], [5.546, 0.432, 20.913], [3.804, 7.033, 19.09], [3.798, 4.273, 21.407], [2.042, 0.703, 18.789], [1.991, 4.583, 17.304], [5.527, 5.759, 18.738], [3.8, 8.086, 22.93], [2.043, 6.011, 18.781], [7.427, 3.267, 17.307], [0.282, 3.257, 17.749], [0.236, 7.123, 18.818], [3.963, 1.803, 18.558], [5.549, 6.937, 22.51], [5.481, 7.2, 17.27], [3.778, 4.51, 19.181], [0.307, 1.844, 19.216], [7.295, 0.388, 22.87], [3.802, 5.641, 22.882], [5.557, 9.819, 17.402], [7.323, 9.821, 19.268], [9.216, 2.053, 17.287], [3.799, 9.521, 21.393], [7.28, 4.542, 19.232], [2.286, 6.628, 14.384], [7.299, 5.642, 22.887], [0.304, 4.576, 19.309], [9.049, 8.408, 21.119], [0.404, 9.837, 19.056], [9.079, 0.603, 18.74], [5.549, 3.157, 21.115], [0.306, 5.642, 22.89], [2.045, 1.683, 22.502], [9.612, 6.904, 14.029], [5.562, 0.584, 18.898], [7.198, 8.577, 17.396], [9.335, 7.091, 16.688], [0.3, 9.523, 21.395], [0.294, 0.388, 22.87], [9.051, 6.94, 22.515], [0.469, 8.664, 17.188], [7.298, 4.275, 21.412], [0.751, 9.222, 15.185], [3.796, 2.831, 22.931], [0.303, 8.086, 22.929], [4.01, 5.77, 11.878], [9.298, 5.85, 15.335], [7.766, 5.162, 15.114], [4.094, 8.967, 15.378], [2.527, 5.668, 13.024], [6.889, 8.636, 15.418], [4.966, 7.913, 10.692], [1.915, 10.343, 12.607], [5.501, 4.183, 17.259], [9.036, 9.608, 17.337], [5.482, 8.452, 13.189], [2.558, 0.005, 14.982], [0.271, 8.738, 12.93], [0.016, 4.666, 15.247]]}, "structure_after_r2SCAN": {"cell_angstrom": [10.5, 10.5, 28.0], "elements": "Si O O Si O O O O O O O O O O Si O O O O Si O Si O Si O O O Si O O Si O Si Si O O O O O Si O O Si Si Si Si Si O O O O O O Si Si O O O Si Si Si Si O O O O O O Si Si O O O O O Hf O O Hf Hf O O O Hf Hf O Hf O Hf O O Hf O O O O O O O O O O Hf Hf O Hf O Hf Hf Hf O O Hf O O O O O O O O Hf O O O O O O Hf O O Hf O Hf Hf O Hf O Hf Hf Hf O O O O Tc O O Tc O O O O O O Y Y O", "tags": "01100000110010110111111101010010011001101110101111100110110000110000011012222112121222122211122222122121112111112111221112112121122211112221212211111111111111", "positions_angstrom": [[5.218, 5.362, 7.829], [2.717, 6.491, 9.723], [8.71, 3.712, 9.319], [4.324, 3.213, 5.94], [1.137, 1.319, 5.756], [6.629, 0.207, 5.958], [0.399, 10.289, 7.91], [4.559, 6.758, 7.27], [2.624, 0.777, 8.399], [3.326, 1.902, 12.678], [2.836, 3.386, 5.298], [2.194, 7.564, 6.486], [1.043, 8.401, 9.696], [7.838, 1.337, 8.076], [1.518, 1.877, 8.869], [0.384, 5.524, 9.602], [4.456, 1.588, 6.069], [8.96, 8.897, 9.518], [5.182, 5.517, 9.435], [8.062, 0.36, 11.751], [10.053, 7.218, 11.22], [3.803, 10.33, 8.945], [3.81, 0.118, 10.569], [6.565, 1.569, 14.058], [0.028, 6.51, 5.338], [9.281, 9.891, 12.09], [10.154, 7.907, 7.491], [1.143, 6.837, 10.3], [5.563, 3.87, 5.064], [4.366, 4.037, 7.363], [2.715, 0.928, 11.493], [4.326, 9.26, 6.117], [7.028, 4.199, 5.766], [9.402, 5.145, 8.97], [1.778, 7.036, 11.885], [3.38, 8.829, 8.482], [7.637, 2.713, 5.974], [8.365, 6.284, 9.46], [6.935, 2.102, 15.526], [1.472, 2.885, 6.034], [3.683, 4.378, 13.817], [7.44, 7.633, 11.443], [6.114, 8.554, 11.514], [0.607, 7.782, 6.168], [4.165, 2.845, 13.695], [0.201, 0.11, 6.289], [8.675, 7.534, 10.427], [7.531, 7.067, 18.412], [7.808, 1.198, 13.136], [5.716, 2.751, 13.319], [5.542, 0.282, 14.146], [1.792, 2.91, 7.626], [9.182, 0.542, 5.977], [4.224, 6.518, 10.297], [8.805, 2.087, 9.204], [9.522, 5.233, 7.387], [6.672, 10.07, 11.325], [1.894, 1.928, 10.494], [10.381, 8.952, 8.723], [7.81, 1.194, 6.474], [5.103, 0.162, 6.51], [3.623, 8.076, 7.056], [10.395, 1.886, 8.96], [8.375, 1.449, 10.61], [5.194, 0.178, 8.118], [0.514, 9.245, 5.453], [6.644, 5.122, 7.061], [0.252, 3.848, 5.561], [9.777, 5.136, 5.8], [5.571, 9.156, 14.378], [3.856, 2.25, 15.184], [8.309, 4.967, 5.078], [9.13, 4.592, 16.983], [5.653, 8.402, 20.74], [5.654, 5.683, 20.556], [2.156, 6.938, 22.137], [2.155, 5.684, 20.556], [2.324, 9.948, 16.879], [9.184, 5.971, 18.496], [5.651, 1.682, 22.129], [7.249, 1.816, 18.378], [3.901, 0.389, 22.494], [3.87, 9.798, 18.921], [7.402, 9.52, 21.026], [0.403, 4.275, 21.043], [2.15, 3.157, 20.747], [3.948, 8.454, 17.243], [7.399, 2.83, 22.563], [9.15, 1.682, 22.132], [9.152, 3.161, 20.75], [1.417, 4.549, 12.508], [3.7, 3.348, 16.983], [1.926, 2.049, 16.824], [7.402, 8.084, 22.559], [2.146, 0.434, 20.542], [9.157, 5.688, 20.562], [9.149, 0.435, 20.543], [2.155, 8.404, 20.739], [2.211, 7.405, 16.908], [0.4, 2.829, 22.565], [5.651, 0.431, 20.542], [3.911, 7.018, 18.743], [3.902, 4.272, 21.036], [2.137, 0.724, 18.434], [2.108, 4.59, 16.958], [5.638, 5.788, 18.38], [3.904, 8.086, 22.558], [2.138, 6.006, 18.436], [7.503, 3.265, 17.018], [0.379, 3.257, 17.34], [0.333, 7.127, 18.52], [4.044, 1.808, 18.238], [5.654, 6.936, 22.138], [5.58, 7.225, 16.925], [3.878, 4.508, 18.843], [0.398, 1.85, 18.819], [7.399, 0.388, 22.498], [3.906, 5.641, 22.51], [5.646, 9.838, 17.046], [7.41, 9.815, 18.897], [9.288, 2.058, 16.915], [3.904, 9.521, 21.022], [7.387, 4.537, 18.876], [2.299, 6.541, 14.319], [7.404, 5.641, 22.516], [0.395, 4.564, 18.924], [9.154, 8.407, 20.748], [0.49, 9.842, 18.719], [9.168, 0.609, 18.372], [5.653, 3.156, 20.744], [0.411, 5.642, 22.519], [2.149, 1.682, 22.13], [9.815, 6.769, 13.79], [5.657, 0.598, 18.537], [7.277, 8.591, 17.044], [9.469, 7.011, 16.368], [0.404, 9.522, 21.024], [0.398, 0.388, 22.499], [9.156, 6.939, 22.144], [0.555, 8.656, 16.882], [7.402, 4.275, 21.041], [0.83, 9.233, 14.93], [3.9, 2.83, 22.559], [0.408, 8.085, 22.558], [4.089, 5.877, 11.82], [9.428, 5.7, 15.054], [7.884, 5.069, 14.771], [4.109, 8.949, 15.127], [2.608, 5.65, 12.928], [6.94, 8.678, 15.073], [5.022, 7.944, 10.466], [1.953, 10.366, 12.49], [5.602, 4.231, 16.93], [9.123, 9.603, 16.987], [5.398, 8.424, 12.953], [2.641, 0.101, 14.73], [0.354, 8.743, 12.777], [0.12, 4.47, 15.022]]}, "run_times": ["melt and quench of 2 cells with the learned potential PET-MAD, 64 runs (158 atoms): 2,080 to 5,128 s each on 4 vCPUs (AMD EPYC, Intel Xeon).", "r²SCAN relaxation, 128 runs (158 atoms): 125 to 677 s each on 16 vCPUs (AMD EPYC, Intel Xeon).", "HSE06 single point, 3 runs (158 atoms): 720 to 1,061 s each on 16 vCPUs (AMD EPYC)."]}